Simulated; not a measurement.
{"formula": "HfZr2NiRh2Al3", "space_group": "Amm2", "property": "optical response and colour of a metal", "method": {"name": "r²SCAN", "program": "dft", "known_error": "In our tests on 21 metals, its reflectance near 633 nm missed the measured one by 4 percentage points in the median, but by 19 to 28 in copper, TiN and AuAl₂, and in an earlier test by 38 in VN."}, "notes": ["The spectrum is that of independent particles, without local fields or spin–orbit coupling. The free electrons' damping isn't calculated, but taken as 0.1 eV. The transitions between bands are smeared by 0.1 eV, and their lifetimes, which would smooth peaks and dips, are left out.", "A reflectance is a flat surface's at normal incidence, and the colour is that of its mirror reflection in daylight. They and ε are means over polarisations. The film is free-standing and has that mean ε, and the sunlight is AM1.5G. The sphere is far smaller than the wavelength, and a value for a range is a mean over photon energy. The dip is the lowest clear local minimum from 390 to 750 nm, and its place is only rough.", "The lowest plasmon is taken as the first energy at which ε₁ rises through zero with an ε₂ under 2, or under 5 if that zero is sharp. The strongest peak of energy loss can lie far higher. Over 8 eV ε₁ often grazes zero, so the plasmon can be many eV wide, and another zero could have counted. Its energy hasn't been tested against measurement."], "structure": {"cell": {"a": 3.441, "b": 12.23, "c": 7.093}, "sites": [["Hf", "2a", 0, 0, 0], ["Zr", "4d", 0, 0.2028, 0.3928], ["Ni", "2a", 0, 0, 0.597], ["Rh", "4e", 0.5, 0.1653, 0.095], ["Al", "2b", 0.5, 0, 0.35], ["Al", "4e", 0.5, 0.1224, 0.7191]], "relaxed_in": "r²SCAN", "starting_structure": "a calculated one from the Open Quantum Materials Database"}, "values": {"unscreened_plasma_energy_of_free_electrons_eV": 3.41, "least_unscreened_plasma_energy_over_polarisations_eV": 1.91, "polarisation_of_plasmon_and_onset": "along a", "lowest_plasmon_eV": 16.72, "interband_onset_eV": null, "reflectance_percent": {"450 nm": 54, "550 nm": 60, "633 nm": 55, "650 nm": 55}, "permittivity_at_633_nm": {"ε1": 6.3, "ε2": 26}, "dip_in_reflectance": {"wavelength_nm": 660, "reflectance_percent": 55}, "interband_ε2": {"0.5 eV": 46, "0.75 eV": 21, "1 eV": 25, "1.25 eV": 37, "1.5 eV": 33, "2 eV": 26, "3 eV": 15, "5 eV": 9.6}, "colour_CIELAB": {"L*": 81, "a*": -4, "b*": 4, "C*": 6}, "sunlight_absorbed_by_an_opaque_piece_percent": 42, "daylight_through_a_10_nm_film_percent": 16, "width_of_hyperbolic_range_eV": 0.0, "absorption_of_a_small_sphere_in_water_um2_per_um3": {"400 to 700 nm": 13, "700 to 1350 nm": 4.2}, "mean_interband_ε2_from_800_to_2500_nm": 30}, "ground_state": {"method": "r²SCAN", "program": "dft", "energy_above_hull_meV_per_atom": 1, "magnetic_order": "none"}, "notes_on_the_results": {"notes": ["The free electrons' plasma energy is 3.41 eV (5.2 along a, 1.9 along b and 1.9 along c). The plasmon is given for light polarised along a, where the crystal conducts best. That polarisation's ε₁ first rises through zero at 1.05 eV, but with an ε₂ of 15 that is too damped to count as a plasmon. The lowest zero that is sharp, or has little loss, is the plasmon at 16.72 eV.", "Up to 8 eV, the mean ε₂ of the transitions between bands has a local peak of 38 at 1.3 eV. For light polarised along a, the ε₂ of the transitions between bands is already over 1 at 0.3 eV, the lowest energy that is looked at, so no onset is given. A clear window, in which it stays under 1 just above the plasmon, is looked for only where the plasmon lies under 5 eV.", "At 633 nm, depending on the polarisation, it reflects 53% along a, 56% along b and 55% along c, a contrast of 3 points.", "The absorption of a small sphere of it in water has no strong, clear peak between 0.5 and 5 eV, but rises to 55 μm² per μm³ by 5 eV. The sphere's plasmon needs ε₁ near −3.5 and a small ε₂.", "From 0.3 eV, the lowest energy that is looked at, to 1.05 eV, ε₁ is negative for one polarisation and positive for another, and that is the widest of several such stretches. But to count as hyperbolic it has to be larger in size than ε₂ in both, and no such range is 0.05 eV wide. Within that stretch it comes nearest at 0.80 eV, where ε is −24 + 14i along a, 24 + 30i along b and 22 + 29i along c."]}, "run_times": {"this_property": ["r²SCAN single point with independent-particle optics (9 atoms, 396 k-points, 99-point k-mesh for the optics, 133 bands, k·p interpolation between the k-points): 1.8 min on 4 vCPUs (AMD EPYC)."]}}